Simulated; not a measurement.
{"material": "amorphous SiO₂/largely crystalline HfO₂ with an oxide layer of 50% Ca and 50% Ga", "family": "dipole layers between amorphous silica and largely crystalline hafnia", "design": {"dopant": "Ca", "codopant": "Ga", "share": 50}, "added_cations_1e14_per_cm2": {"Ca": 3.63, "Ga": 3.63}, "method": "Learned potentials made this structure. NEP89 quenched the two films, and PET-MAD relaxed them, and then, with every mass set to 25 u, melted the middle of the stack at 5000 K, held it at 3200 K for 4.5 ps, cooled it to 1400 K in 9 ps and then to 100 K, and relaxed it. r²SCAN at 500 eV (PAW, Γ point, dipole correction) then relaxed it for up to 12 steps, towards 0.12 eV/Å. Atoms tagged 0 stayed where the potentials put them, and those tagged 2 moved as one body. The undoped stacks' and crystalline oxides' values were calculated beforehand in the DFT code, with the same PAW files. A threshold shift is the vacuum step of a blank, which is the same stack with a layer of HfO₂, less this stack's.", "check_against_measurements": "This method missed its check: for six elements, differences between mean shifts were 0.32 V off, where 0.25 was allowed and predicting no change gives 0.44. That supports a large change's direction, and not its size. The other quantities are unchecked. No measured shift was compared for Ca. No measured shift was compared for Ga.", "limits": "There is no silicon channel, gate metal or fixed charge, and the layer was put at the interface by hand. The potentials have no explicit long-range electrostatics. PET-MAD's energies favour large dipoles more than r²SCAN's do, so it probably exaggerates differences between layers. The slab's free faces can set its gap. The melt's height is fixed by an assumed volume for each oxide, which the added thickness mostly repeats.", "note": "This is one small glass. Its step scatters from glass to glass by 0.6 to 1.2 V, depending on the layer, so only the mean of many is a prediction. A state's shares are as the DFT code divides it among the atoms, and another division would give other shares.", "zero_of_the_shifts": "The blank only adds HfO₂ to HfO₂, which should shift nothing, yet its vacuum step lies 0.26 ± 0.05 V from that of the stack with no layer, for an unknown cause. So the zero of these shifts is unsure by about that much, and those from the blank were mostly more negative than the measured ones.", "threshold_shift_of_all_cells_V": {"mean": -0.454, "standard_error": 0.081, "cells": 127, "mean_from_the_stack_with_no_layer": -0.193}, "r2SCAN": {"vacuum_step_hafnia_less_silica_eV": -1.381, "slab_gap_eV": 4.083, "highest_filled_state_shares": {"O": 0.94, "Si": 0.04, "Hf": 0.0, "Ga": 0.0, "Ca": 0.02}, "lowest_empty_state_shares": {"O": 0.41, "Si": 0.0, "Hf": 0.58, "Ga": 0.01, "Ca": 0.0}, "threshold_shift_V": 0.211, "largest_force_left_eV_per_angstrom": 0.506, "dopants": {"Ca": {"effective_coordination_number": 4.35, "oxygen_bond_angstrom": 2.311, "share_of_its_oxygens_on_Si": 0.46, "share_of_its_oxygens_on_Hf": 0.46}, "Ga": {"effective_coordination_number": 3.88, "oxygen_bond_angstrom": 1.841, "share_of_its_oxygens_on_Si": 0.36, "share_of_its_oxygens_on_Hf": 0.57}}, "Si_O_Si_bridges": 44, "oxygens_on_one_Si": 8, "O_O_bonds": 0}, "structure_from_the_learned_potentials": {"cell_angstrom": [10.5, 10.5, 29.0], "elements": "O O O O O Si Si O O O O O O O Si O O Si O O O Si Si Si Si O O Si O O O Si O Si O O O O O O O Si O O O Si O Si O O Si Si O O Si O Si O O Si Si O O O Si O Si O O Si O Si Hf Hf Hf Hf Hf O O O O Hf O O Hf O Hf Hf Hf O O O O Hf O Hf O O O O O O O O O O O O O O O Hf Hf O Hf O Hf O O O Hf O Hf O O O O Hf O Hf O Hf Hf Hf O O O O O O O O O Hf Ga O O O Ga Ca Ca Ca O O O Ga O O O O Ca Ga", "tags": "111011110011111000011110100010110000011011011000010000010010110001100001212121212122212122111222111222212211211212212212111122111111212212212211111111111111111111", "positions_angstrom": [[4.772, 0.713, 15.179], [2.704, 7.668, 10.7], [2.135, 4.826, 10.282], [6.349, 4.383, 5.973], [7.038, 8.902, 9.628], [3.664, 7.465, 12.045], [2.122, 5.076, 11.915], [5.022, 6.671, 11.576], [3.03, 7.819, 6.325], [0.044, 4.913, 8.703], [0.004, 0.39, 10.047], [6.543, 2.629, 10.188], [9.692, 8.863, 14.242], [7.008, 4.85, 11.426], [3.972, 2.027, 14.553], [4.617, 9.996, 6.493], [5.6, 1.878, 5.979], [1.66, 4.864, 8.76], [2.139, 3.711, 7.727], [2.778, 6.292, 12.737], [7.585, 7.337, 11.641], [7.615, 3.405, 11.08], [2.492, 8.84, 9.635], [7.954, 4.515, 6.237], [6.467, 6.307, 11.037], [3.749, 8.804, 8.674], [10.024, 2.492, 7.659], [2.183, 3.877, 6.106], [4.015, 2.217, 10.268], [4.959, 3.397, 8.052], [6.247, 2.949, 19.578], [1.183, 0.365, 11.164], [3.728, 3.622, 5.676], [8.817, 10.15, 6.373], [9.662, 0.844, 5.641], [1.021, 2.878, 5.511], [1.15, 9.013, 8.672], [7.424, 2.475, 15.765], [6.432, 6.385, 9.416], [2.187, 6.271, 8.164], [1.708, 1.866, 11.526], [3.307, 2.366, 11.721], [5.723, 0.973, 8.452], [9.514, 8.462, 10.141], [2.49, 10.172, 10.566], [6.803, 7.678, 8.524], [1.872, 5.429, 5.698], [10.202, 9.527, 9.156], [5.679, 7.827, 7.355], [3.905, 8.655, 13.024], [5.149, 3.364, 6.424], [10.038, 2.383, 6.031], [9.385, 9.998, 7.874], [8.171, 4.303, 7.852], [5.798, 0.552, 6.87], [4.022, 1.609, 12.934], [9.48, 3.697, 8.6], [8.848, 3.365, 5.491], [0.522, 10.22, 12.487], [4.233, 8.568, 7.16], [8.082, 8.675, 10.899], [9.031, 3.369, 10.162], [7.244, 10.468, 6.49], [8.555, 5.945, 5.72], [9.135, 7.288, 6.44], [3.103, 3.84, 12.306], [5.277, 2.319, 9.247], [8.223, 7.359, 7.799], [0.26, 7.228, 6.617], [1.817, 6.752, 6.653], [8.934, 8.699, 5.638], [9.527, 10.064, 13.181], [0.929, 1.294, 23.073], [5.088, 4.694, 19.356], [3.524, 3.044, 21.988], [10.259, 8.452, 19.334], [8.772, 6.544, 21.965], [8.704, 4.705, 17.859], [2.408, 4.792, 21.693], [1.452, 7.883, 18.526], [7.652, 4.794, 21.68], [2.334, 3.05, 18.263], [4.895, 3.048, 23.462], [7.337, 10.038, 23.498], [6.189, 1.292, 23.084], [0.973, 10.189, 19.424], [3.525, 6.545, 21.985], [7.638, 2.94, 18.067], [8.77, 10.043, 21.964], [2.081, 3.041, 23.509], [10.002, 3.573, 14.558], [0.974, 3.067, 19.745], [3.927, 8.317, 17.745], [6.189, 4.793, 23.082], [10.139, 3.043, 23.44], [0.934, 4.791, 23.075], [0.968, 1.725, 17.65], [6.304, 1.176, 17.723], [3.696, 3.088, 19.844], [4.934, 1.3, 21.503], [4.934, 8.294, 21.501], [7.338, 6.544, 23.496], [2.08, 6.544, 23.502], [3.786, 9.951, 19.867], [7.654, 8.293, 21.677], [10.181, 1.297, 21.483], [6.31, 6.284, 19.289], [8.954, 10.056, 19.853], [10.182, 8.298, 21.485], [6.808, 8.202, 17.917], [3.506, 1.276, 18.054], [6.191, 8.291, 23.08], [7.215, 6.273, 17.289], [7.337, 3.045, 23.498], [0.933, 8.295, 23.073], [3.791, 6.443, 19.737], [3.522, 10.047, 21.984], [4.893, 10.047, 23.456], [4.877, 3.37, 14.831], [2.079, 10.044, 23.506], [2.501, 9.902, 18.102], [8.937, 3.043, 19.798], [5.017, 1.19, 19.399], [6.235, 9.999, 19.605], [10.14, 6.545, 23.439], [4.893, 6.545, 23.461], [8.866, 1.3, 17.91], [5.231, 8.158, 19.335], [1.226, 4.988, 18.105], [10.131, 4.734, 19.327], [3.74, 4.605, 17.604], [2.63, 6.501, 17.711], [8.77, 3.044, 21.965], [10.33, 1.368, 19.328], [2.406, 1.296, 21.69], [10.182, 4.792, 21.487], [9.422, 6.604, 19.757], [2.408, 8.297, 21.692], [4.932, 4.798, 21.502], [2.027, 9.854, 16.238], [10.137, 10.049, 23.438], [7.653, 1.293, 21.687], [2.246, 6.644, 15.848], [7.684, 10.061, 18.165], [6.409, 0.936, 15.83], [8.633, 6.797, 15.95], [9.413, 8.957, 17.556], [0.636, 5.024, 12.487], [8.5, 2.632, 14.341], [0.761, 1.09, 15.535], [10.388, 3.038, 12.358], [3.58, 8.574, 15.18], [8.075, 2.771, 12.481], [7.505, 9.96, 16.004], [2.507, 2.268, 15.116], [8.793, 8.596, 15.794], [9.357, 0.959, 13.981], [5.618, 6.326, 16.036], [8.364, 9.809, 12.038], [6.223, 4.344, 17.484], [0.291, 5.689, 14.75], [4.966, 4.634, 16.066]]}, "structure_after_r2SCAN": {"cell_angstrom": [10.5, 10.5, 29.0], "elements": "O O O O O Si Si O O O O O O O Si O O Si O O O Si Si Si Si O O Si O O O Si O Si O O O O O O O Si O O O Si O Si O O Si Si O O Si O Si O O Si Si O O O Si O Si O O Si O Si Hf Hf Hf Hf Hf O O O O Hf O O Hf O Hf Hf Hf O O O O Hf O Hf O O O O O O O O O O O O O O O Hf Hf O Hf O Hf O O O Hf O Hf O O O O Hf O Hf O Hf Hf Hf O O O O O O O O O Hf Ga O O O Ga Ca Ca Ca O O O Ga O O O O Ca Ga", "tags": "111011110011111000011110100010110000011011011000010000010010110001100001212121212122212122111222111222212211211212212212111122111111212212212211111111111111111111", "positions_angstrom": [[4.21, 0.261, 15.008], [2.792, 7.551, 10.637], [2.073, 4.776, 10.297], [6.349, 4.383, 5.973], [6.988, 8.924, 9.58], [3.692, 7.222, 11.986], [2.06, 4.853, 11.94], [5.009, 6.331, 11.562], [3.03, 7.819, 6.325], [0.044, 4.913, 8.703], [-0.056, 0.381, 10.027], [6.466, 2.678, 10.249], [9.452, 8.724, 14.158], [7.234, 4.831, 11.414], [3.48, 1.527, 14.267], [4.617, 9.996, 6.493], [5.6, 1.878, 5.979], [1.66, 4.864, 8.76], [2.139, 3.711, 7.727], [2.679, 6.145, 12.686], [7.498, 7.347, 11.612], [7.7, 3.324, 11.066], [2.49, 8.772, 9.647], [7.954, 4.515, 6.237], [6.499, 6.196, 11.019], [3.749, 8.804, 8.674], [10.024, 2.492, 7.659], [2.183, 3.877, 6.106], [3.94, 2.122, 10.119], [4.959, 3.397, 8.052], [5.739, 2.403, 19.326], [1.083, 0.325, 11.161], [3.728, 3.622, 5.676], [8.817, 10.15, 6.373], [9.662, 0.844, 5.641], [1.021, 2.878, 5.511], [1.15, 9.013, 8.672], [6.907, 2.032, 15.53], [6.44, 6.374, 9.407], [2.187, 6.271, 8.164], [1.635, 1.817, 11.422], [3.246, 2.227, 11.564], [5.723, 0.973, 8.452], [9.471, 8.464, 10.14], [2.373, 10.026, 10.677], [6.803, 7.678, 8.524], [1.872, 5.429, 5.698], [10.202, 9.527, 9.156], [5.679, 7.827, 7.355], [3.998, 8.333, 13.036], [5.149, 3.364, 6.424], [10.038, 2.383, 6.031], [9.385, 9.998, 7.874], [8.171, 4.303, 7.852], [5.798, 0.552, 6.87], [3.901, 1.303, 12.685], [9.48, 3.697, 8.6], [8.848, 3.365, 5.491], [0.319, 10.237, 12.483], [4.233, 8.568, 7.16], [8.004, 8.662, 10.84], [9.019, 3.256, 10.089], [7.244, 10.468, 6.49], [8.555, 5.945, 5.72], [9.135, 7.288, 6.44], [3.161, 3.685, 12.219], [5.28, 2.32, 9.233], [8.223, 7.359, 7.799], [0.26, 7.228, 6.617], [1.817, 6.752, 6.653], [8.934, 8.699, 5.638], [9.304, 9.986, 13.13], [0.402, 0.721, 22.844], [4.602, 4.144, 19.149], [2.997, 2.471, 21.759], [9.712, 7.914, 19.098], [8.245, 5.971, 21.736], [8.173, 4.213, 17.626], [1.88, 4.22, 21.464], [0.918, 7.33, 18.315], [7.126, 4.222, 21.451], [1.796, 2.5, 18.121], [4.368, 2.475, 23.233], [6.81, 9.465, 23.269], [5.662, 0.72, 22.855], [0.448, 9.63, 19.192], [2.998, 5.973, 21.756], [7.112, 2.424, 17.789], [8.243, 9.471, 21.735], [1.554, 2.469, 23.28], [9.465, 3.519, 14.751], [0.436, 2.48, 19.573], [3.476, 7.689, 17.609], [5.662, 4.221, 22.853], [9.612, 2.471, 23.211], [0.406, 4.218, 22.846], [0.459, 1.196, 17.411], [5.768, 0.655, 17.464], [3.195, 2.52, 19.642], [4.407, 0.727, 21.274], [4.408, 7.721, 21.272], [6.811, 5.971, 23.267], [1.553, 5.971, 23.273], [3.302, 9.375, 19.654], [7.126, 7.72, 21.448], [9.654, 0.724, 21.254], [5.811, 5.746, 19.056], [8.424, 9.506, 19.611], [9.655, 7.725, 21.256], [6.352, 7.669, 17.704], [2.957, 0.707, 17.868], [5.664, 7.718, 22.851], [6.734, 5.782, 17.022], [6.81, 2.472, 23.269], [0.406, 7.722, 22.844], [3.278, 5.857, 19.546], [2.995, 9.474, 21.756], [4.366, 9.474, 23.228], [4.209, 2.888, 14.778], [1.552, 9.472, 23.277], [2.043, 9.259, 17.966], [8.405, 2.499, 19.546], [4.501, 0.658, 19.16], [5.734, 9.474, 19.361], [9.613, 5.972, 23.21], [4.366, 5.973, 23.232], [8.34, 0.774, 17.666], [4.788, 7.608, 19.148], [0.713, 4.442, 17.981], [9.578, 4.186, 19.112], [3.219, 4.045, 17.462], [2.131, 5.929, 17.606], [8.244, 2.472, 21.736], [9.8, 0.805, 19.082], [1.879, 0.723, 21.461], [9.655, 4.219, 21.258], [8.886, 6.058, 19.523], [1.882, 7.725, 21.463], [4.405, 4.226, 21.273], [1.745, 9.125, 16.08], [9.61, 9.477, 23.21], [7.126, 0.72, 21.458], [1.876, 6.036, 15.719], [7.161, 9.556, 17.906], [5.885, 0.487, 15.559], [8.1, 6.422, 15.635], [8.928, 8.473, 17.301], [0.637, 4.64, 12.626], [8.136, 2.416, 14.282], [0.501, 0.246, 15.404], [10.611, 2.554, 13.058], [3.376, 7.796, 15.056], [8.116, 2.592, 12.425], [6.958, 9.482, 15.74], [1.887, 1.628, 14.439], [8.307, 8.219, 15.513], [9.143, 0.794, 14.056], [5.106, 5.872, 15.828], [8.189, 9.817, 11.965], [5.706, 3.863, 17.249], [-0.173, 5.517, 14.65], [4.379, 4.204, 15.916]]}, "run_times": ["melt and quench of 2 cells with the learned potential PET-MAD, 64 runs (162 atoms): 1,924 to 5,153 s each on 4 vCPUs (AMD EPYC, Intel Xeon).", "r²SCAN relaxation, 127 runs (162 atoms): 104 to 951 s each on 16 vCPUs (AMD EPYC, Intel Xeon).", "HSE06 single point, 4 runs (162 atoms): 453 to 1,264 s each on 16 vCPUs (AMD EPYC, Intel Xeon)."]}